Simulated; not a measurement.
{"formula": "Cs2LiScCl6", "space_group": "R-3m", "property": "effective masses", "method": {"name": "r²SCAN+rVV10 without spin–orbit coupling or phonons, as the bare bands' conductivity masses, averaged over each edge's carriers at 300 K", "program": "The DFT code and BoltzTraP2 26.3.1"}, "notes": ["A carrier's mass is the harmonic mean over directions.", "The distance to the next band is the least at one k-point, among the states within 0.1 eV of the edge.", "A density-of-states mass gives the effective density of states at 300 K, and can lie under the conductivity mass where a band isn't parabolic.", "Values are capped at 50 mₑ. A heavier mass is only rough, and the interpolation's noise can make it far too light.", "The remaining notes are on the crystal's structure and ground state.", "The gap of a halide in r²SCAN+rVV10 is typically 25 to 35% too narrow, by our tests."], "caution": "Some of these results are doubtful; see the notes after them.", "values": {"electron_mass_mₑ": 7.6, "electron_masses_by_direction_mₑ": {"in the ab plane": 5.2, "along c": "over 50"}, "electron_density_of_states_mass_mₑ": 7.8, "effective_density_of_conduction_states_at_300_K_per_cm3": 5.5e+20, "conduction_bottom_at": "Γ", "distance_to_the_next_conduction_band_eV": 0.0, "hole_mass_mₑ": 3.3, "hole_masses_by_direction_mₑ": {"in the ab plane": 2.7, "along c": 6.1}, "hole_density_of_states_mass_mₑ": 2.5, "effective_density_of_valence_states_at_300_K_per_cm3": 1e+20, "valence_top_at": "Γ", "distance_to_the_next_valence_band_eV": 0.04}, "structure": {"cell": {"a": 7.224, "c": 35.647}, "sites": [["Cs", "6c", 0, 0, 0.1261], ["Cs", "6c", 0, 0, 0.2893], ["Li", "6c", 0, 0, 0.4109], ["Sc", "3a", 0, 0, 0], ["Sc", "3b", 0, 0, 0.5], ["Cl", "18h", 0.1588, 0.8412, 0.4583], ["Cl", "18h", 0.1627, 0.8373, 0.0401]], "relaxed_in": "r²SCAN+rVV10", "starting_structure": "a measured one from the Crystallography Open Database"}, "ground_state": {"method": "r²SCAN+rVV10", "program": "dft", "energy_above_hull_meV_per_atom": 0, "magnetic_order": "none"}, "notes_on_the_results": {"notes": ["Electrons, whose edge lies at Γ: 5.22 mₑ in the ab plane and 96 along c, with a harmonic mean of 7.62. Their density-of-states mass, with all bands and valleys, is 7.79 mₑ. At the edge's own wavevector, the next band lies 0.06 eV higher. Among the states within 0.1 eV of the edge, that vertical distance falls to zero."], "on_the_method": {"known_error": "We have no test on bands as narrow as its electrons' and holes', whose masses depend strongly on the functional, and whose real carriers often hop as small polarons."}}, "run_times": {"this_property": ["r²SCAN+rVV10 single point with band energies, 5 runs (20 atoms, 25 k-points): from 8 s (bands at 16 k-points) to 47 s (bands at 320 k-points) on 16 vCPUs (AMD EPYC), summing to 2.8 min.", "BoltzTraP2, band interpolation and Boltzmann transport (20 atoms, 18 bands, 203 irreducible k-points): 7 s on 4 vCPUs (AMD EPYC).", "Together these used 45 vCPU-minutes."]}}